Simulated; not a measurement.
{"formula": "K3NpSn2Se6", "space_group": "C2/m", "property": "Mössbauer parameters", "of": {"nucleus": "237Np"}, "method": {"name": "r²SCAN+rVV10", "program": "dft", "known_error": "In our tests its isomer shifts missed 6 measured ones by 6 mm/s on average, of a range of 92."}, "notes": ["The parameters are for atoms at rest. They are calculated with harder PAW data than usual. Velocities are for the γ ray of 59.54 keV. The coupling is eQVzz, for the ground level's tabulated quadrupole moment Q of +3886 mb (Stone, IAEA, INDC(NDS)-0833, 2021).", "The isomer shift is against NpAl₂, from the density at the nucleus by a straight line that is fitted to the measured shifts of 6 sites. So few sites, of which only one is in a metal, make the known error itself unsure. The one of Np(VI) was missed by 16 mm/s when it was left out of the fit. We haven't compared this nucleus's calculated couplings with measured ones.", "Spin–orbit coupling is left out, which can move the gradients at and beside Np and Sn. In our tests it moved some heavy elements' by next to nothing, and Bi's in Bi₂Se₃ by over half.", "The gradients are those of the magnetic state, whose order, uneven filling of the orbitals or slight distortion can give a site a gradient or an asymmetry that the structure's symmetry forbids.", "The remaining notes are on the crystal's structure and ground state.", "A partly filled 5f shell has several states in r²SCAN, and a calculation can end in one that is up to 0.1 eV per atom above the lowest, with another gap and another ranking of the magnetic orders.", "The ground state's moments on neptunium are the spins alone, without the orbital moments that spin–orbit coupling brings. The real moments on neptunium, and their order, may be quite different, or they may vanish.", "r²SCAN+rVV10 can give a metal moments that are too large, or that the real one lacks, and can choose the wrong order."], "values": {"sites": {"Np": {"isomer_shift_mm_per_s": -2, "quadrupole_coupling_mm_per_s": null}}}, "structure": {"cell": {"a": 7.373, "b": 12.769, "c": 7.857, "beta": 108.15}, "sites": [["K", "2a", 0, 0, 0], ["K", "4g", 0, 0.3281, 0], ["Np", "2d", 0, 0.5, 0.5], ["Sn", "4h", 0, 0.1658, 0.5], ["Se", "4i", 0.2471, 0, 0.7075], ["Se", "8j", 0.2296, 0.3388, 0.7059]], "relaxed_in": "r²SCAN+rVV10", "starting_structure": "a calculated one from the Alexandria database"}, "ground_state": {"method": "r²SCAN+rVV10", "program": "dft", "energy_above_hull_meV_per_atom": 26, "magnetic_order": "antiferromagnetic"}, "notes_on_the_results": {"notes": ["At Np the calculation gives a quadrupole coupling eQVzz of +19.30 mm/s, from Vzz = +9.86 at 55° to its shortest bond (to Se) and η = 0.05, with Vzz in 10²¹ V/m².", "No quadrupole coupling is given as a value, since the f shell may be partly filled, and this calculation can't be relied on for which of its orbitals are filled.", "No hyperfine field is given, since at Np it usually comes mostly from the 5f electrons' orbital moment, which needs spin–orbit coupling.", "The remaining notes are on the crystal's structure and ground state.", "The ground state's Fermi level lies about 0.4 eV below a gap of about 0.4 eV, with 2 holes between them for every 24 atoms. r²SCAN puts the filled 5f levels of neptunium too high and the empty ones too low, which can close a gap."]}, "run_times": {"this_property": ["r²SCAN+rVV10 single point with electric field gradients, 2 runs (24 atoms, spin-polarised, 800 eV cutoff): 11 min (144 k-points) and 15 min (280 k-points) on 32 vCPUs."]}}